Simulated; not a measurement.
{"material": "amorphous SiO₂/largely crystalline HfO₂ with an oxide layer of 75% Ti and 25% Yb", "family": "dipole layers between amorphous silica and largely crystalline hafnia", "design": {"dopant": "Ti", "codopant": "Yb", "share": 25}, "added_cations_1e14_per_cm2": {"Ti": 5.44, "Yb": 1.81}, "method": "Learned potentials made this structure. NEP89 quenched the two films, and PET-MAD relaxed them, and then, with every mass set to 25 u, melted the middle of the stack at 5000 K, held it at 3200 K for 4.5 ps, cooled it to 1400 K in 9 ps and then to 100 K, and relaxed it. r²SCAN in VASP at 420 eV (PAW, Γ point, dipole correction) then relaxed it for up to 12 steps, towards 0.12 eV/Å. Atoms tagged 0 stayed where the potentials put them, and those tagged 2 moved as one body. A threshold shift is the vacuum step of a blank, which is the same stack with a layer of HfO₂, less this stack's. The learned potential is poor for open 4f shells, so it melted Lu in place of Yb, and only the DFT relaxation tells the two apart. There Yb is trivalent, with its 4f electrons held in the core, so their levels are left out of the gap. Our DFT code has no PAW file of Eu, Gd or Yb with 4f in the core, so VASP calculated these cells. The undoped ones are our DFT code's.", "check_against_measurements": "This method missed its check: for six elements, differences between mean shifts were 0.32 V off, where 0.25 was allowed and predicting no change gives 0.44. That supports a large change's direction, and not its size. The other quantities are unchecked. Measured with Ti alone, in other stacks: about +0.25 V for 1 nm of its oxide (Maeng et al., Applied Physics Letters 96, 082905, 2010). No measured shift was compared for Yb.", "limits": "There is no silicon channel, gate metal or fixed charge, and the layer was put at the interface by hand. The potentials have no explicit long-range electrostatics. PET-MAD's energies favour large dipoles more than r²SCAN's do, so it probably exaggerates differences between layers. The slab's free faces can set its gap. The melt's height is fixed by an assumed volume for each oxide, which the added thickness mostly repeats.", "note": "This is one small glass. Its step scatters from glass to glass by 0.6 to 1.2 V, depending on the layer, so only the mean of many is a prediction. A state's shares are of its weight inside VASP's PAW spheres, and another division would give other shares.", "zero_of_the_shifts": "The blank only adds HfO₂ to HfO₂, which should shift nothing, yet its vacuum step lies 0.26 ± 0.05 V from that of the stack with no layer, for an unknown cause. So the zero of these shifts is unsure by about that much, and those from the blank were mostly more negative than the measured ones. This layer's mean shift is negative from the blank and positive from the stack with no layer, so the calculation doesn't show which way it moves a threshold.", "threshold_shift_of_all_cells_V": {"mean": -0.087, "standard_error": 0.07, "cells": 126, "mean_from_the_stack_with_no_layer": 0.182}, "r2SCAN": {"vacuum_step_hafnia_less_silica_eV": -2.389, "slab_gap_eV": 3.373, "highest_filled_state_shares": {"Si": 0.0, "O": 0.96, "Hf": 0.01, "Ti": 0.03, "Yb": 0.0}, "lowest_empty_state_shares": {"Si": 0.0, "O": 0.08, "Hf": 0.02, "Ti": 0.9, "Yb": 0.0}, "threshold_shift_V": 0.084, "largest_force_left_eV_per_angstrom": 0.087, "dopants": {"Ti": {"effective_coordination_number": 4.54, "oxygen_bond_angstrom": 1.89, "share_of_its_oxygens_on_Si": 0.5, "share_of_its_oxygens_on_Hf": 0.32}, "Yb": {"effective_coordination_number": 6.29, "oxygen_bond_angstrom": 2.274, "share_of_its_oxygens_on_Si": 0.5, "share_of_its_oxygens_on_Hf": 0.71}}, "Si_O_Si_bridges": 40, "oxygens_on_one_Si": 16, "O_O_bonds": 0}, "structure_from_the_learned_potentials": {"cell_angstrom": [10.5, 10.5, 29.0], "elements": "Si O Si Si Si O O Si O O Si O O O O O Si O Si O O O O Si O Si Si O O O O Si O O O Si Si Si O O O Si Si Si Si O Si O O O O O O Si O O Si O O O O O O O O O Si O O Si O O Hf Hf O O O O Hf O Hf O O O O O O O Hf O O O O Hf Hf O O O Hf Hf O O Hf Hf O O O Hf O O O O O O O Hf Hf O Hf O O O O O O O O Hf O Hf O Hf Hf O O Hf O Hf O Hf O Hf Hf O O O Ti O Ti O O O O O Ti O Yb Ti O Ti O O O O Yb Ti O", "tags": "00010100000110000111010101100011010000111011011010101100001101001110101121222121112211121121222212212221221122112221221111221112121121122122111111111111111111111111111", "positions_angstrom": [[4.517, 4.554, 6.217], [3.075, 4.313, 6.911], [4.161, 9.939, 6.235], [9.854, 8.536, 14.794], [8.043, 7.101, 6.3], [3.852, 0.538, 10.387], [4.951, 3.144, 5.561], [3.866, 0.668, 8.715], [1.1, 3.578, 8.577], [8.564, 9.489, 8.666], [5.426, 1.963, 6.578], [8.027, 1.897, 14.168], [8.668, 4.691, 12.782], [9.339, 2.092, 8.306], [1.422, 2.11, 6.47], [8.844, 5.83, 5.704], [1.598, 0.598, 7.051], [7.757, 5.241, 10.501], [2.776, 0.442, 11.65], [7.498, 10.486, 10.815], [9.036, 8.365, 6.362], [3.47, 6.49, 12.451], [6.899, 2.22, 7.143], [5.35, 5.976, 16.113], [2.257, 0.732, 8.529], [6.738, 6.456, 10.758], [8.273, 9.207, 10.235], [7.51, 6.721, 7.798], [4.508, 1.939, 7.932], [8.569, 0.456, 6.409], [1.418, 10.086, 11.385], [10.454, 9.938, 12.069], [5.689, 4.797, 7.324], [2.772, 4.119, 13.381], [2.621, 10.382, 6.015], [6.006, 6.187, 8.097], [9.541, 4.578, 6.419], [8.461, 1.982, 6.924], [4.868, 5.824, 14.537], [5.596, 6.181, 9.644], [9.636, 8.933, 11.096], [9.264, 9.726, 7.199], [2.226, 5.667, 13.031], [4.893, 6.773, 13.194], [1.624, 3.633, 7.024], [2.203, 1.936, 12.034], [1.708, 2.801, 13.299], [5.227, 0.574, 5.763], [7.386, 7.882, 10.463], [0.638, 4.596, 6.16], [1.586, 6.213, 14.423], [5.017, 7.252, 7.376], [9.615, 0.806, 12.218], [3.934, 9.388, 14.26], [9.304, 4.631, 8.053], [4.519, 5.859, 5.226], [5.155, 7.275, 5.749], [0.322, 10.137, 7.243], [4.984, 8.301, 13.639], [9.292, 0.066, 17.867], [6.736, 7.377, 5.365], [7.779, 3.421, 16.302], [4.384, 8.617, 5.328], [4.37, 9.854, 7.874], [8.492, 8.933, 15.603], [9.728, 3.583, 10.506], [8.387, 4.018, 11.329], [8.979, 3.137, 5.902], [3.396, 10.242, 12.983], [10.008, 3.449, 8.938], [0.058, 9.389, 13.63], [6.435, 0.27, 13.265], [3.73, 2.886, 22.253], [1.914, 6.714, 19.612], [8.973, 1.475, 21.768], [3.732, 1.513, 23.728], [1.983, 4.004, 21.951], [9.725, 4.808, 15.341], [0.231, 2.889, 22.249], [7.234, 0.149, 19.35], [5.532, 1.211, 19.699], [5.555, 2.483, 18.211], [5.479, 1.475, 21.767], [3.728, 6.773, 23.699], [1.741, 0.157, 17.297], [0.216, 8.021, 19.982], [3.586, 2.312, 16.634], [1.985, 9.26, 21.939], [5.457, 7.06, 19.39], [1.765, 2.818, 18.157], [7.231, 4.334, 23.772], [3.007, 5.207, 19.189], [3.727, 4.331, 23.774], [0.234, 8.143, 22.22], [5.479, 5.482, 23.337], [8.979, 4.0, 21.957], [0.332, 8.164, 16.089], [3.736, 9.569, 23.758], [8.984, 0.219, 23.345], [9.045, 1.238, 19.601], [5.478, 4.001, 21.962], [0.233, 4.334, 23.766], [7.233, 8.14, 22.224], [2.146, 6.708, 16.291], [0.23, 6.773, 23.691], [5.476, 6.728, 21.745], [3.791, 0.224, 19.144], [9.083, 6.753, 19.679], [5.488, 9.258, 21.942], [1.983, 6.733, 21.741], [9.017, 7.999, 18.067], [3.728, 2.647, 20.076], [7.228, 1.515, 23.729], [0.235, 9.571, 23.758], [0.233, 1.514, 23.719], [0.114, 4.104, 18.634], [3.735, 8.141, 22.221], [7.228, 6.774, 23.7], [7.163, 3.726, 18.18], [6.823, 0.589, 16.467], [5.202, 2.628, 14.425], [9.06, 2.805, 18.396], [8.975, 6.73, 21.742], [7.237, 9.57, 23.763], [0.196, 5.42, 20.1], [3.712, 7.758, 20.101], [0.451, 0.118, 19.689], [1.982, 5.482, 23.33], [10.474, 2.164, 16.133], [7.228, 2.887, 22.255], [2.793, 4.716, 16.327], [0.293, 9.218, 18.134], [8.98, 5.481, 23.332], [4.233, 6.878, 16.93], [7.255, 7.585, 20.119], [5.486, 0.219, 23.346], [1.986, 1.477, 21.766], [3.903, 3.82, 18.122], [8.983, 9.258, 21.94], [1.986, 0.219, 23.344], [0.766, 5.901, 17.652], [2.077, 1.344, 19.65], [7.551, 9.584, 17.397], [9.443, 7.061, 14.182], [0.22, 3.318, 13.556], [2.944, 8.566, 15.293], [3.825, 3.453, 15.188], [2.29, 2.084, 14.655], [6.251, 1.145, 14.798], [0.301, 2.646, 20.173], [2.116, 8.101, 18.022], [4.657, 10.359, 15.351], [5.23, 4.393, 16.552], [6.828, 6.512, 16.322], [9.104, 2.993, 15.176], [5.775, 8.665, 18.084], [3.845, 9.384, 17.257], [10.116, 5.379, 13.572], [0.881, 5.576, 12.165], [1.69, 1.772, 16.463], [8.672, 5.285, 18.351], [6.108, 6.376, 12.239], [7.429, 2.744, 11.511], [5.773, 5.143, 18.913], [8.902, 6.499, 16.377], [7.782, 1.105, 12.247], [7.238, 2.647, 20.118]]}, "structure_after_r2SCAN": {"cell_angstrom": [10.5, 10.5, 29.0], "elements": "Si O Si Si Si O O Si O O Si O O O O O Si O Si O O O O Si O Si Si O O O O Si O O O Si Si Si O O O Si Si Si Si O Si O O O O O O Si O O Si O O O O O O O O O Si O O Si O O Hf Hf O O O O Hf O Hf O O O O O O O Hf O O O O Hf Hf O O O Hf Hf O O Hf Hf O O O Hf O O O O O O O Hf Hf O Hf O O O O O O O O Hf O Hf O Hf Hf O O Hf O Hf O Hf O Hf Hf O O O Ti O Ti O O O O O Ti O Yb Ti O Ti O O O O Yb Ti O", "tags": "00010100000110000111010101100011010000111011011010101100001101001110101121222121112211121121222212212221221122112221221111221112121121122122111111111111111111111111111", "positions_angstrom": [[4.517, 4.554, 6.217], [3.075, 4.313, 6.911], [4.161, 9.939, 6.235], [10.292, 8.714, 14.73], [8.043, 7.101, 6.3], [4.032, 0.569, 10.344], [4.951, 3.144, 5.561], [3.866, 0.668, 8.715], [1.1, 3.578, 8.577], [8.564, 9.489, 8.666], [5.426, 1.963, 6.578], [8.506, 1.997, 14.158], [9.029, 4.812, 12.804], [9.339, 2.092, 8.306], [1.422, 2.11, 6.47], [8.844, 5.83, 5.704], [1.598, 0.598, 7.051], [8.028, 5.385, 10.503], [3.042, 0.522, 11.646], [7.695, 10.64, 10.824], [9.036, 8.365, 6.362], [3.844, 6.765, 12.446], [6.899, 2.22, 7.143], [5.863, 6.176, 16.094], [2.257, 0.732, 8.529], [6.944, 6.541, 10.724], [8.408, 9.318, 10.254], [7.51, 6.721, 7.798], [4.508, 1.939, 7.932], [8.569, 0.456, 6.409], [1.692, 10.18, 11.352], [10.701, 10.095, 11.967], [5.689, 4.797, 7.324], [3.23, 4.319, 13.243], [2.621, 10.382, 6.015], [6.006, 6.187, 8.097], [9.541, 4.578, 6.419], [8.461, 1.982, 6.924], [5.254, 6.083, 14.553], [5.747, 6.2, 9.682], [9.829, 9.082, 11.044], [9.264, 9.726, 7.199], [2.631, 5.866, 12.96], [5.282, 6.983, 13.179], [1.624, 3.633, 7.024], [2.551, 2.047, 11.998], [2.178, 2.995, 13.232], [5.227, 0.574, 5.763], [7.509, 8.013, 10.522], [0.638, 4.596, 6.16], [2.014, 6.345, 14.384], [5.017, 7.252, 7.376], [9.915, 0.994, 12.072], [4.396, 9.568, 14.211], [9.304, 4.631, 8.053], [4.519, 5.859, 5.226], [5.155, 7.275, 5.749], [0.322, 10.137, 7.243], [5.467, 8.523, 13.551], [9.873, 0.253, 17.774], [6.736, 7.377, 5.365], [8.302, 3.561, 16.259], [4.384, 8.617, 5.328], [4.37, 9.854, 7.874], [8.949, 9.092, 15.572], [9.844, 3.594, 10.517], [8.591, 4.164, 11.377], [8.979, 3.137, 5.902], [3.714, 10.365, 12.973], [10.008, 3.449, 8.938], [0.361, 9.6, 13.533], [6.82, 0.419, 13.303], [4.344, 3.058, 22.121], [2.507, 6.897, 19.507], [9.588, 1.647, 21.635], [4.346, 1.686, 23.595], [2.597, 4.176, 21.818], [10.21, 4.961, 15.298], [0.846, 3.061, 22.116], [7.843, 0.353, 19.28], [6.13, 1.397, 19.579], [6.144, 2.689, 18.126], [6.093, 1.647, 21.635], [4.342, 6.946, 23.566], [2.338, 0.352, 17.264], [0.82, 8.2, 19.876], [4.153, 2.523, 16.55], [2.599, 9.432, 21.807], [6.06, 7.24, 19.285], [2.336, 3.0, 18.062], [7.845, 4.506, 23.639], [3.498, 5.335, 19.086], [4.341, 4.504, 23.641], [0.848, 8.316, 22.087], [6.093, 5.654, 23.204], [9.593, 4.173, 21.824], [0.836, 8.394, 15.985], [4.351, 9.742, 23.625], [9.598, 0.391, 23.212], [9.665, 1.423, 19.487], [6.093, 4.174, 21.829], [0.847, 4.506, 23.634], [7.848, 8.312, 22.091], [2.67, 6.882, 16.207], [0.844, 6.946, 23.559], [6.09, 6.901, 21.613], [4.399, 0.405, 19.052], [9.688, 6.937, 19.572], [6.102, 9.43, 21.81], [2.597, 6.906, 21.608], [9.595, 8.191, 17.991], [4.32, 2.812, 19.96], [7.842, 1.688, 23.596], [0.849, 9.743, 23.625], [0.847, 1.687, 23.586], [0.708, 4.296, 18.531], [4.349, 8.313, 22.088], [7.842, 6.946, 23.567], [7.751, 3.92, 18.128], [7.283, 0.736, 16.473], [5.747, 2.877, 14.36], [9.664, 3.004, 18.315], [9.589, 6.902, 21.609], [7.851, 9.743, 23.63], [0.788, 5.609, 19.991], [4.312, 7.92, 19.976], [1.043, 0.304, 19.592], [2.596, 5.654, 23.197], [11.029, 2.334, 16.054], [7.842, 3.06, 22.122], [3.324, 4.918, 16.254], [0.866, 9.404, 18.032], [9.594, 5.654, 23.2], [4.784, 7.065, 16.977], [7.86, 7.76, 20.008], [6.1, 0.392, 23.214], [2.601, 1.649, 21.633], [4.479, 3.994, 18.043], [9.597, 9.431, 21.808], [2.6, 0.392, 23.211], [1.276, 6.104, 17.533], [2.668, 1.512, 19.523], [8.114, 9.769, 17.368], [9.904, 7.221, 14.142], [0.688, 3.496, 13.508], [3.483, 8.666, 15.25], [4.345, 3.697, 15.091], [2.835, 2.324, 14.58], [6.713, 1.351, 14.819], [0.913, 2.828, 20.059], [2.661, 8.282, 17.919], [5.081, 10.56, 15.31], [5.755, 4.585, 16.476], [7.357, 6.678, 16.276], [9.62, 3.126, 15.107], [6.359, 8.866, 18.025], [4.407, 9.526, 17.215], [10.528, 5.526, 13.513], [1.279, 5.77, 12.102], [2.264, 1.965, 16.386], [9.232, 5.468, 18.279], [6.427, 6.407, 12.246], [7.576, 2.942, 11.628], [6.338, 5.323, 18.838], [9.435, 6.673, 16.324], [8.079, 1.276, 12.215], [7.837, 2.841, 20.013]]}, "run_times": ["melt and quench of 2 cells with the learned potential PET-MAD, 64 runs (167 atoms): 2,597 to 5,814 s each on 4 vCPUs (AMD EPYC, Intel Xeon).", "r²SCAN relaxation in VASP, 128 runs (167 atoms): 1,083 to 16,173 s each on 16 vCPUs (AMD EPYC, Intel Xeon).", "HSE06 single point in VASP, 4 runs (167 atoms): 1,856 to 2,210 s each on 16 vCPUs (AMD EPYC, Intel Xeon)."]}